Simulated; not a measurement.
{"formula": "ScCo2GeC", "space_group": "Cmcm", "property": "orbital make-up of the electronic states", "method": {"name": "r²SCAN, with Löwdin's projections of the states", "program": "our DFT code", "known_error": "In our tests on 61 crystals, our DFT code and VASP agreed within 0.05 eV on a centre and 1 point on a share nine times in ten, but another choice of orbitals often changes a share by 10 to 60% of itself, and typically moves a centre by 0.1 eV, or by 0.3 for an early metal's d and 0.7 for a metal's p."}, "notes": ["Our DFT code projects the states on free atoms' orbitals, made orthogonal by Löwdin's method, and our own script averages over energy, so counts and shares are approximate.", "A shell's centre is the mean energy of the middle 80% of its filled states, over all its element's atoms, and its marks are the means around their 10% and 90% points. Its count includes its share of the bonds, so a formally empty shell has one too.", "Energies are from the Fermi level, and states are counted down to −12 eV, or −17 for Sc 3d, Ge 4s, Ge 4p and C 2p. A shell may have gaps between its marks, so its centre is a mean and needn't be a level. Weight in a distant band can pull a mark far out, and the centre too.", "Densities of states are of both spins, and are converged to about 5%, except beside narrow peaks and in dips. Those at the Fermi level are averaged over about 0.1 eV, so beside a steep edge they take in its tail.", "The rest of the states lies in shells that aren't named, such as most elements' outer s, or in no orbital, as between the atoms. Most metals' empty p shells aren't projected on, so their neighbours' counts and shares take in part of that weight.", "The d shell of Sc is wide enough to take in part of the neighbours' states, so its weight in the filled states and at the Fermi level can be too high.", "The remaining notes are on the crystal's structure and ground state.", "r²SCAN puts the magnetic metals Cr, Fe and Co too low in energy beside many of their compounds, so one that has been made can seem unstable, most of all where that element is among its competing phases."], "structure": {"cell": {"a": 3.566, "b": 10.477, "c": 6.678}, "sites": [["Sc", "4c", 0, 0.4582, 0.25], ["Co", "8f", 0, 0.1596, 0.0545], ["Ge", "4c", 0, 0.734, 0.25], ["C", "4a", 0, 0, 0]], "relaxed_in": "r²SCAN", "starting_structure": "a calculated one, made by putting other elements into a structure from the Materials Project or the Crystallography Open Database and relaxing it with the learned potential PET-OMat"}, "values": {"filled_shells": {"Sc 3d": {"electrons_per_atom": 1.8, "centre_eV": -2.9, "lower_mark_eV": null, "upper_mark_eV": -0.5}, "Co 3d": {"electrons_per_atom": 7.9, "centre_eV": -2.37, "lower_mark_eV": -4.8, "upper_mark_eV": -0.8}, "Ge 4s": {"electrons_per_atom": 1.4, "centre_eV": -9.79, "lower_mark_eV": -10.9, "upper_mark_eV": -6.5}, "Ge 4p": {"electrons_per_atom": 3.1, "centre_eV": -4.03, "lower_mark_eV": -6.0, "upper_mark_eV": -1.7}, "C 2p": {"electrons_per_atom": 3.3, "centre_eV": -4.54, "lower_mark_eV": -5.8, "upper_mark_eV": -2.1}}, "states_at_the_fermi_level_per_eV_per_atom": 0.32, "mean_states_per_eV_per_atom_in_ranges_from_the_fermi_level": {"−1.5 to 0 eV": 0.83, "−0.3 to 0 eV": 0.39, "0 to 0.3 eV": 0.32, "0 to 1.5 eV": 0.55}, "shares_at_the_fermi_level_percent": {"Co 3d": 60, "Sc 3d": 17, "C 2p": 10, "Ge 4p": 8, "Ge 4s": 1, "the rest": 4}, "states_at_the_fermi_level_per_eV_per_atom_of_its_element": {"Sc 3d": 0.28, "Co 3d": 0.48, "Ge 4s": 0.012, "Ge 4p": 0.12, "C 2p": 0.16}}, "ground_state": {"method": "r²SCAN", "program": "our DFT code", "energy_above_hull_meV_per_atom": 20, "magnetic_order": "none"}, "notes_on_the_results": {"notes": ["Part of Sc 3d lies far down, among the s bands, which pull its lower mark down to −8.5 eV, so that isn't given as a value.", "Within 1.5 eV of the Fermi level the density of states, per eV and atom and averaged over about 0.1 eV, is highest (1.48) at −1.05 eV. It stays above half of that from −2.63 to −0.78 eV, which reaches beyond those 1.5 eV. Within 1.5 eV of the Fermi level it is lowest (0.29) at +0.10 eV."]}, "run_times": {"this_property": ["Our DFT code, r²SCAN single point with density of states (10 atoms, 726 k-points, 3,610-point k-mesh for the density of states): 43 s on 16 vCPUs (AMD EPYC)."]}}